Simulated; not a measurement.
{"formula": "LaAcSn6", "space_group": "P4/mmm", "property": "Mössbauer parameters", "of": {"nucleus": "119Sn"}, "method": {"name": "r²SCAN", "program": "dft", "known_error": "In our tests its isomer shifts missed 27 measured ones by 0.12 mm/s on average, and its splittings were typically a quarter off, and too large for tin(II)."}, "notes": ["The parameters are for atoms at rest. Velocities are for the γ ray of 23.87 keV. The splitting has the sign of eQVzz, for the excited level's tabulated quadrupole moment Q of −132 mb (Stone, IAEA, INDC(NDS)-0833, 2021). A site's number counts its element's sites in the structure's order.", "The isomer shift is against CaSnO₃ or SnO₂, from the density at the nucleus by a straight line that is fitted to the measured shifts of 27 sites. How well it ranks similar crystals hasn't been tested.", "Spin–orbit coupling is left out, which can move the gradients at and beside Sn. In our tests it moved some heavy elements' by next to nothing, and Bi's in Bi₂Se₃ by over half.", "The remaining notes are on the crystal's structure and ground state.", "r²SCAN puts grey tin, the reference for Sn, about 0.1 eV per atom too far below white tin, the metal (against the real difference in Mehl et al., arXiv:2010.07168). So a metal's formation energy can be about 0.1 eV too high for each Sn atom, as our fit to measured intermetallics also finds, with a wide scatter. That changes its energy above the hull only where elemental Sn is a competing phase."], "values": {"sites": {"Sn1": {"isomer_shift_mm_per_s": 2.48, "quadrupole_splitting_mm_per_s": -1.32, "Vzz_1e21_V_per_m2": 15.9, "asymmetry": 0, "Vzz_axis": "along c"}, "Sn2": {"isomer_shift_mm_per_s": 2.53, "quadrupole_splitting_mm_per_s": -1.6, "Vzz_1e21_V_per_m2": 19.4, "asymmetry": 0, "Vzz_axis": "along c"}, "Sn3": {"isomer_shift_mm_per_s": 2.51, "quadrupole_splitting_mm_per_s": -1.48, "Vzz_1e21_V_per_m2": 17.9, "asymmetry": 0.01, "Vzz_axis": "at right angles to c"}}, "mean_isomer_shift_mm_per_s": 2.51}, "structure": {"cell": {"a": 4.864, "c": 9.687}, "sites": [["La", "1a", 0, 0, 0], ["Ac", "1b", 0, 0, 0.5], ["Sn", "1c", 0.5, 0.5, 0], ["Sn", "1d", 0.5, 0.5, 0.5], ["Sn", "4i", 0, 0.5, 0.2443]], "relaxed_in": "r²SCAN", "starting_structure": "a calculated one from the Alexandria database"}, "ground_state": {"method": "r²SCAN", "program": "dft", "energy_above_hull_meV_per_atom": 8, "magnetic_order": "none"}, "notes_on_the_results": {"notes": ["By Löwdin's projections, Sn1's valence shell holds 1.54 s and 2.49 p electrons, of which the p orbital along the axis of Vzz holds 0.72 electrons, and the two across it 0.88 each on average; Sn2's valence shell holds 1.46 s and 2.42 p electrons, of which the p orbital along the axis of Vzz holds 0.68 electrons, and the two across it 0.87 each on average; Sn3's valence shell holds 1.50 s and 2.45 p electrons, of which the p orbital along the axis of Vzz holds 0.69 electrons, and the two across it 0.88 each on average. These counts move charge from anions to cations, so they compare only between sites with like neighbours, and to about 0.03 electron. In our tests an imbalance of under 0.2 electron followed the gradient poorly. In a few test crystals an s electron was worth about +3.6 mm/s of shift, and a p electron −0.4."]}, "run_times": {"this_property": ["r²SCAN single point with electric field gradients (8 atoms, 1,728 k-points): 23 s on 16 vCPUs (Intel Xeon).", "r²SCAN single point with electric field gradients (8 atoms, 800 k-points): 22 s on 4 vCPUs (AMD EPYC).", "r²SCAN single point (8 atoms, 384 k-points): 20 s on 4 vCPUs (AMD EPYC).", "Together these used 8.9 vCPU-minutes."]}}